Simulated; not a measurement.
{"formula": "Pb5Ge3O11", "space_group": "P3", "property": "relaxed structure and ground state", "method": {"name": "revPBE", "program": "dft", "in_general": "The crystal is relaxed with density functional theory in a plane-wave PAW code, using revPBE, a GGA functional, with spin. DFT starts from a learned potential's guess (PET-MAD or PET-OMat) where that lies near the starting structure, and from the starting structure too where the guess goes far. A few collinear magnetic orders are tried wherever a moment survives, and the relaxation keeps the starting symmetry unless such an order lowers it. All this is at 0 K, for perfectly ordered crystals, without zero-point energy, spin–orbit coupling, a Hubbard U or long-range dispersion forces.", "caveats": ["Spin–orbit coupling, which is left out, may narrow this gap. In our tests on 186 insulators with lead, pooled over methods from PBE and r²SCAN to hybrids and G₀W₀, it took 0.3 eV off the gap in the median, and up to 1.4."]}, "structure": {"cell": {"a": 10.62, "c": 11.152}, "sites": [["Pb", "1a", 0, 0, 0], ["Pb", "1a", 0, 0, 0.3206], ["Pb", "1a", 0, 0, 0.6335], ["Pb", "1b", "1/3", "2/3", 0.3353], ["Pb", "1b", "1/3", "2/3", 0.676], ["Pb", "1b", "1/3", "2/3", 0.9912], ["Pb", "3d", 0.3906, 0.0496, 0.5122], ["Pb", "3d", 0.3983, 0.0682, 0.1352], ["Pb", "3d", 0.399, 0.3313, 0.8577], ["Ge", "3d", 0.0539, 0.7148, 0.1687], ["Ge", "3d", 0.0522, 0.3253, 0.8297], ["Ge", "3d", 0.0619, 0.7071, 0.4669], ["O", "3d", 0.0252, 0.6248, 0.3153], ["O", "3d", 0.0853, 0.8431, 0.8711], ["O", "3d", 0.1565, 0.52, 0.831], ["O", "3d", 0.1779, 0.4238, 0.1476], ["O", "3d", 0.1662, 0.1679, 0.4803], ["O", "3d", 0.1913, 0.1468, 0.1606], ["O", "3d", 0.2035, 0.4622, 0.4761], ["O", "3d", 0.2845, 0.0331, 0.6901], ["O", "3d", 0.3611, 0.0952, 0.9361], ["O", "3d", 0.4317, 0.4126, 0.0629], ["O", "3d", 0.437, 0.4206, 0.5713]], "relaxed_in": "revPBE", "starting_structure": "a measured one from the Crystallography Open Database", "before_relaxation": {"space_group": "P3", "cell": {"a": 10.229, "c": 10.663}, "sites": [["Pb", "1a", 0, 0, 0], ["Pb", "1a", 0, 0, 0.3237], ["Pb", "1a", 0, 0, 0.6526], ["Pb", "1b", "1/3", "2/3", 0.3255], ["Pb", "1b", "1/3", "2/3", 0.6631], ["Pb", "1b", "1/3", "2/3", 0.9866], ["Pb", "3d", 0.3967, 0.0619, 0.5056], ["Pb", "3d", 0.4098, 0.0801, 0.1395], ["Pb", "3d", 0.4155, 0.3394, 0.8396], ["Ge", "3d", 0.0526, 0.715, 0.1665], ["Ge", "3d", 0.0536, 0.3258, 0.8255], ["Ge", "3d", 0.0627, 0.7098, 0.4707], ["O", "3d", 0.0218, 0.6218, 0.3171], ["O", "3d", 0.0808, 0.8297, 0.8602], ["O", "3d", 0.1507, 0.5223, 0.8276], ["O", "3d", 0.1659, 0.4175, 0.1643], ["O", "3d", 0.1685, 0.1623, 0.491], ["O", "3d", 0.1873, 0.1429, 0.1617], ["O", "3d", 0.1933, 0.4562, 0.4816], ["O", "3d", 0.2938, 0.0454, 0.6898], ["O", "3d", 0.3482, 0.0913, 0.9431], ["O", "3d", 0.425, 0.4213, 0.0585], ["O", "3d", 0.4408, 0.4292, 0.5841]]}}, "values": {"volume_Å3_per_atom": 19.11, "density_g_per_cm3": 6.54, "formation_energy_eV_per_atom": -1.312, "band_gap_eV": 2.67, "least_direct_gap_eV": 2.67, "magnetic_order": "none"}, "measured": ["Measured at 298 K: a = 10.229 Å and c = 10.663 Å (Baikie et al., Acta Crystallographica B, 2010; COD 2104666). The relaxed volume is 12.7% larger. In the measured cell, the relaxed fractional coordinates put every atom within 0.25 Å of its measured place."], "notes_on_the_results": {"notes": ["Relaxed Pb₅Ge₃O₁₁: space group P3, 57 atoms in the primitive cell, 19.11 Å³ per atom, 6.54 g/cm³", "Neighbours: Pb1 has 6 O (3 at 2.57 and 3 at 2.68 Å). Pb2 has 6 O (3 at 2.51 and 3 at 2.56 Å) [distorted PbO₆ trigonal prism]. Pb3, Pb5 and Pb6 have 6 O (3 at 2.45 to 2.49 and 3 at 2.86 to 2.93 Å) [more O from 3.48 Å]. Pb4 has 3 O at 2.47 Å [PbO₃ trigonal pyramid]. Pb7 has 3 O (1 at 2.25, 1 at 2.30 and 1 at 2.36 Å) [PbO₃ trigonal pyramid]. Pb8 has 4 O at 2.29 to 2.73 Å [PbO₄, all to one side, with angles of 81 to 166°]. Pb9 has 4 O (3 at 2.26 to 2.49 and 1 at 2.92 Å) [PbO₄, all to one side, with angles of 78 to 164°; 2 more O at 3.30 to 3.34 Å]. Ge1, Ge2 and Ge3 have 4 O at 1.76 to 1.85 Å [GeO₄ tetrahedron, angles 102 to 116°]. O1 has 2 Ge at 1.84 and 1.85 Å (129° apart). O2, O4 and O8 have 1 Ge at 1.77 to 1.79 Å and 2 Pb (1 at 2.25 to 2.29 and 1 at 2.68 to 2.93 Å). O3 and O7 have 1 Ge at 1.79 to 1.81 Å and 3 Pb (2 at 2.36 to 2.49 and 1 at 2.92 to 2.93 Å). O5, O9 and O10 have 1 Ge at 1.76 to 1.81 Å and 2 Pb at 2.30 to 2.51 Å. O6 has 1 Ge at 1.77 Å and 3 Pb (1 at 2.56, 1 at 2.57 and 1 at 2.73 Å). O11 has 1 Ge at 1.77 Å and 1 Pb at 2.30 Å (Ge–O–Pb 118°). The shortest Ge–Ge distance is 3.33 Å, Pb–Ge 3.45 Å and Pb–Pb 3.49 Å.", "Formation energy: −1.312 eV per atom, from fcc Pb (space group Fm-3m), Ge (space group Fd-3m) and O₂ molecules.", "Magnetism: no moments survive from a start with parallel spins.", "Band gap (revPBE): 2.67 eV, direct, at Γ. The valence bands are as high at A, to within 0.01 eV. Spin–orbit coupling, which is left out, may narrow this gap. In our tests on 186 insulators with lead, pooled over methods from PBE and r²SCAN to hybrids and G₀W₀, it took 0.3 eV off the gap in the median, and up to 1.4."]}, "run_times": {"this_calculation": ["The learned potential PET-MAD, first guess at the structure, which DFT may not use (57 atoms): 19 s on 4 vCPUs (Intel Xeon).", "revPBE single point, 2 runs (57 atoms): 26 s (12 k-points, spin-polarised) and 74 s (4×4×4 k-mesh) on 16 vCPUs.", "revPBE relaxation (57 atoms, 12 k-points, 8 steps): 22 s on 16 vCPUs (AMD EPYC).", "revPBE single point with band energies, 2 runs (57 atoms, 12 k-points): 18 s (bands at 9 k-points) and 21 s (bands at 14 k-points) on 16 vCPUs (AMD EPYC).", "Together these used 44 vCPU-minutes."]}}